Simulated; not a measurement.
{"formula": "ZrNbZn4", "space_group": "F-43m", "property": "Bader charges", "method": {"name": "r²SCAN, with Bader's analysis of the density", "program": "our DFT code", "known_error": "In our tests on over 100 crystals, our DFT code's and VASP's mean charges of an element differed by 0.01 e in the median, and by about 0.3 e at most, in perchlorates, where our DFT code's match a calculation with all the electrons."}, "notes": ["Sites are numbered by element in the order of the structure's list, and are given only where an element's atoms differ by 0.05 e or more.", "A range is over the atoms of one site, which the magnetic order or its distortion makes unlike.", "A Bader charge is not an oxidation state: in a salt it's usually smaller, and in an alloy it also counts how the atoms share the space.", "Our own script averages the atoms' charges, and gives any maximum of the density on a bond between two like atoms of a non-metal or metalloid to those atoms.", "Electrons between the atoms, as in an electride, count as an atom's unless the density has a maximum there.", "The remaining notes are on the crystal's structure and ground state.", "r²SCAN can give a metal moments that are too large, or that the real one lacks, and can choose the wrong order."], "caution": "The crystal's structure or ground state is in some doubt; see the notes after the results.", "structure": {"cell": {"a": 7.216}, "sites": [["Zr", "4a", 0, 0, 0], ["Nb", "4c", 0.25, 0.25, 0.25], ["Zn", "16e", 0.6245, 0.6245, 0.6245]], "relaxed_in": "r²SCAN", "starting_structure": "a calculated one from the Alexandria database"}, "values": {"mean_charges_e": {"Zr": 1.3, "Nb": 0.49, "Zn": -0.45}, "charges_of_unlike_sites_e": {"Zn": {"from": -0.52, "to": -0.43}}, "mean_basin_volumes_Å3": {"Zr": 15.4, "Nb": 18.5, "Zn": 15.0}}, "ground_state": {"method": "r²SCAN", "program": "our DFT code", "energy_above_hull_meV_per_atom": 23, "magnetic_order": "antiferromagnetic"}, "notes_on_the_results": {"notes": ["The remaining notes are on the crystal's structure and ground state.", "In its magnetic order, a distortion strains the crystal by up to 0.9% and shifts atoms by up to 0.03 Å, which is averaged out in the structure that is given."]}, "run_times": {"this_property": ["Our DFT code, r²SCAN single point with Bader charges (12 atoms, 500 k-points, spin-polarised): 36 s on 16 vCPUs (AMD EPYC)."]}}